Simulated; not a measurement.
{"formula": "ScNbGe", "space_group": "P4/nmm", "property": "plasma frequency and Fermi velocity", "method": {"name": "r²SCAN", "program": "The DFT code and BoltzTraP2 26.3.1", "known_error": "In our tests on 28 metals, its plasma frequencies missed the measured ones by 13% in the median and were mostly too high, most of all in the magnets Fe and FeSn, at 1.7 and 2.6 times the measured."}, "notes": ["BoltzTraP2 interpolated the bands from 440 irreducible k-points. The sums over the Fermi surface are at 300 K, without spin–orbit coupling. The plasma frequency is Drude's, unscreened. All electrons are taken to have one mean free path λ, which isn't calculated. Correlations that make electrons heavier are left out.", "These are the figures of the magnetic order that is given, and can change much with that order.", "The remaining notes are on the crystal's structure and ground state.", "r²SCAN can give a metal moments that are too large, or that the real one lacks, and can choose the wrong order."], "structure": {"origin_choice": 2, "cell": {"a": 3.91, "c": 7.463}, "sites": [["Sc", "2c", 0.25, 0.25, 0.3537], ["Nb", "2a", 0.75, 0.25, 0], ["Ge", "2c", 0.25, 0.25, 0.7371]], "relaxed_in": "r²SCAN", "starting_structure": "a calculated one from the Open Quantum Materials Database"}, "values": {"plasma_frequency_eV": 3.68, "rms_fermi_velocity_1e5_m_per_s": 4.74, "resistivity_times_mean_free_path_1e-16_ohm_m2": 19.0, "lowest_plasma_frequency_eV": 2.75, "highest_plasma_frequency_eV": 4.07, "resistivity_times_mean_free_path_along_best_axis_1e-16_ohm_m2": 16.6, "resistivity_times_mean_free_path_along_worst_axis_1e-16_ohm_m2": 26.9, "spin_polarisation_of_current_percent": 19}, "ground_state": {"method": "r²SCAN", "program": "dft", "energy_above_hull_meV_per_atom": 0, "magnetic_order": "ferromagnetic"}, "notes_on_the_results": {"notes": ["The plasma frequency is 4.07 eV in the ab plane and 2.75 along c, with a root mean square of 3.68.", "The resistivity times λ is 16.6 × 10⁻¹⁶ Ω m² in the ab plane and 26.9 along c, with a harmonic mean of 19.0.", "The mean plasma frequency is 2.84 eV for the majority spin and 2.34 eV for the minority spin, which add in squares. In these sums the two spins have 0.28 and 0.16 states per eV and atom, with root-mean-square velocities of 4.61 and 4.95 × 10⁵ m/s. With one relaxation time, the current's spin polarisation is 19%, in favour of the majority spin."]}, "run_times": {"this_property": ["r²SCAN single point with band energies (6 atoms, 784 k-points, bands at 75 k-points, spin-polarised): 25 s on 4 vCPUs (AMD EPYC).", "r²SCAN single point with band energies, 4 runs (6 atoms, 784 k-points, spin-polarised): from 13 s (bands at 175 k-points) to 18 s (bands at 320 k-points) on 16 vCPUs (AMD EPYC), summing to 60 s.", "BoltzTraP2, band interpolation and Boltzmann transport, 3 runs (6 atoms, 9 bands): from 7 s (75 irreducible k-points) to 9 s (175 irreducible k-points) on 4 vCPUs (Intel Xeon), summing to 23 s.", "Together these used 19 vCPU-minutes."]}}